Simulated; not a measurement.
{"formula": "GaTe", "space_group": "C2/m", "property": "point defect", "of": {"defect": "interstitial H"}, "method": {"name": "r²SCAN+rVV10 supercell at one k-point, searched from several starting structures in PBEsol, corrected for its size, and set against HSE06's band edges", "program": "VASP 6.6.1, with our DFT code for the band edges and the permittivity, and pydefect 0.10.1 for the correction", "known_error": "Hydrogen's levels were 0.07 eV from measured ones on average in eight semiconductors; formation energies were 0.5 eV off for Schottky and Frenkel pairs, nearly all in halides, and a like calculation of neutral oxygen vacancies was 0.8 eV off."}, "notes": ["Charges from +1 to −1 were calculated, in a supercell of 48 atoms whose images lie 10.7 Å apart. There, at one mean-value k-point, away from Γ, VASP relaxed 14 defect structures with PBEsol, and then, with r²SCAN+rVV10, the best at each charge that the defect held. A relaxation stops, often at its first step in the second functional, once it is predicted to gain under 4 meV more in the first or 8 meV in the second, and that gain is counted. One that runs out of steps may have up to 50 meV left. The size correction (after Kumagai and Oba) uses a static permittivity of 7.7 to 12.3 by axis.", "H₂ is taken as no richer than at 1000 K and 1 bar, and all else is at 0 K.", "Only its likeliest places were calculated, so a lower one may have been missed. Only the nearest neighbours are listed, so longer bonds may be left out.", "The remaining notes are on the crystal's structure and ground state.", "The gap in r²SCAN+rVV10 is typically 20 to 30% too narrow, by our tests."], "values": {"host_band_gap_eV": 1.68, "stable_charges": [1, -1], "transition_levels": [{"charges": "+1/-1", "above_valence_band_eV": 0.83, "below_conduction_band_eV": 0.86}], "formation_energy_with_fermi_level_at_valence_band_top_eV": {"+1": 0.92, "0": 2.22, "-1": 2.57}, "formation_energy_with_fermi_level_in_mid_gap_eV": 1.73, "growth_for_these_energies": {"favours_the_defect": "most", "chemical_potentials_from_elements_at_0_K_eV": {"H": -0.71}, "in_equilibrium_with": ["H₂ gas at 1000 K and 1 bar"]}, "capture_of_a_carrier": {"charge_before": 0, "captures": "hole", "zero_phonon_line_eV": 1.31, "relaxation_energy_eV": 0.2, "mean_phonon_energy_meV": 19, "huang_rhys_factor": 10.5, "classical_barrier_to_nonradiative_capture_eV": 1.58, "emission_peak_if_radiative_eV": 1.11, "emission_width_at_300_K_eV": 0.24}}, "structure": {"cell": {"a": 17.595, "b": 4.084, "c": 10.543, "beta": 105.3}, "sites": [["Ga", "4i", 0.0629, 0, 0.0824], ["Ga", "4i", 0.2604, 0, 0.6986], ["Ga", "4i", 0.3623, 0, 0.583], ["Te", "4i", 0.0409, 0, 0.3253], ["Te", "4i", 0.3395, 0, 0.3249], ["Te", "4i", 0.345, 0, 0.9482]], "relaxed_in": "r²SCAN+rVV10", "starting_structure": "a measured one from the Crystallography Open Database"}, "ground_state": {"method": "r²SCAN+rVV10", "program": "our DFT code", "energy_above_hull_meV_per_atom": 0, "magnetic_order": "none"}, "notes_on_the_results": {"notes": ["Aligned by the mean electrostatic potential, HSE06's valence-band top lies 0.16 eV below r²SCAN+rVV10's, and its conduction-band bottom 0.24 eV above r²SCAN+rVV10's, whose gap is 1.28 eV with the supercell's settings. These values leave out spin–orbit coupling, which narrows the ground state's gap by 0.05 eV. Unless it is said below, a deep level stays put while those edges move, so its depth changes by that edge's shift.", "The level (+1/−1) takes more than one electron at once (negative U), and there the charge 0 lies 0.48 eV higher.", "At a charge of +1, it has 2 Ga at 1.64 Å. At a charge of −1, it has 2 Ga at 1.76 to 1.94 Å.", "At a charge of 0 the defect can capture a hole from the valence-band top, which frees 1.31 eV. The atoms then move, by 2.6 amu^½ Å in mass-weighted distance, and give 0.20 eV to phonons, so the emission peaks at 1.11 eV. Of that relaxation, 0.05 eV is the correction for the cell's size, mostly for the ions' polarisation beyond it. The motion and its forces are only those within the cell. By the forces that set off that motion, the phonons' mean energy is 19 meV, and so the Huang–Rhys factor is 10. That makes the band 0.14 eV wide at half its height in the cold, and 0.24 eV at 300 K. The two states' parabolas cross 1.6 eV up, which is the classical barrier to capture without light. Any error in HSE06's gap passes into these energies. This capture is at the level (+1/0), 1.31 eV above the valence-band top and 0.38 eV below the conduction-band bottom. That isn't among the levels above, since the state at a charge of 0 misses being stable by 0.48 eV where it comes nearest. In that state, with one unpaired electron and 40% of the atoms' spin on two Ga, it has 2 Ga at 1.65 Å. Stiff modes rule the phonons' mean energy, so the Huang–Rhys factor is a lower bound. In our tests in GaN, this method's emission peaks were 0.15 to 0.9 eV too low."]}, "run_times": {"this_property": ["Our DFT code, r²SCAN single point, 2 runs (12 atoms): 7 s (36 k-points) and 12 s (120 k-points) on 4 vCPUs (AMD EPYC).", "Our DFT code, r²SCAN single point with band energies (12 atoms, 36 k-points, bands at 63 k-points): 13 s on 16 vCPUs (AMD EPYC).", "Our DFT code, r²SCAN single point with band energies, 4 runs (12 atoms): from 7 s (36 k-points, bands at 11 k-points) to 15 s (60 k-points, bands at 4 k-points) on 4 vCPUs (AMD EPYC), summing to 44 s.", "Our DFT code, HSE06 single point with band energies (12 atoms, 60 k-points, bands at 5 k-points): 2.7 min on 32 vCPUs (AMD EPYC).", "Our DFT code, r²SCAN DFPT Γ-point phonons, permittivity and Born charges with their ground state (12 atoms, 60 k-points, further k-points of its own for the field's response): 3.0 min on 16 vCPUs (AMD EPYC).", "pydefect, finite-size charge corrections, 16 runs: 2 to 4 s each on 4 vCPUs (AMD EPYC), summing to 46 s.", "Its runs, timed or not, include those on the perfect crystal, and any on an element, but not those behind its hull of competing phases."]}}